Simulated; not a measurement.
{"formula": "Zr2Si", "space_group": "I4/mmm", "property": "orbital make-up of the electronic states", "method": {"name": "r²SCAN, with Löwdin's projections of the states", "program": "our DFT code", "known_error": "In our tests on 61 crystals, our DFT code and VASP agreed within 0.05 eV on a centre and 1 point on a share nine times in ten, but another choice of orbitals often changes a share by 10 to 60% of itself, and typically moves a centre by 0.1 eV, or by 0.3 for an early metal's d and 0.7 for a metal's p."}, "notes": ["Our DFT code projects the states on free atoms' orbitals, made orthogonal by Löwdin's method, and our own script averages over energy, so counts and shares are approximate.", "A shell's centre is the mean energy of the middle 80% of its filled states, over all its element's atoms, and its marks are the means around their 10% and 90% points. Its count includes its share of the bonds, so a formally empty shell has one too.", "Energies are from the Fermi level, and states are counted down to −17 eV. A shell may have gaps between its marks, so its centre is a mean and needn't be a level. Weight in a distant band can pull a mark far out, and the centre too.", "Densities of states are of both spins, and are converged to about 5%, except beside narrow peaks and in dips. Those at the Fermi level are averaged over about 0.1 eV, so beside a steep edge they take in its tail.", "The rest of the states lies in shells that aren't named, such as most elements' outer s, or in no orbital, as between the atoms. Most metals' empty p shells aren't projected on, so their neighbours' counts and shares take in part of that weight."], "values": {"filled_shells": {"Zr 4d": {"electrons_per_atom": 3.2, "centre_eV": -1.7, "lower_mark_eV": -4.8, "upper_mark_eV": -0.3}, "Si 3p": {"electrons_per_atom": 3.1, "centre_eV": -2.57, "lower_mark_eV": -4.1, "upper_mark_eV": -1.3}}, "states_at_the_fermi_level_per_eV_per_atom": 0.54, "mean_states_per_eV_per_atom_in_ranges_from_the_fermi_level": {"−1.5 to 0 eV": 0.8, "−0.3 to 0 eV": 0.63, "0 to 0.3 eV": 0.56, "0 to 1.5 eV": 0.5}, "shares_at_the_fermi_level_percent": {"Zr 4d": 84, "Si 3p": 9, "the rest": 7}, "states_at_the_fermi_level_per_eV_per_atom_of_its_element": {"Zr 4d": 0.69, "Si 3p": 0.14}}, "structure": {"cell": {"a": 3.911, "c": 15.296}, "sites": [["Zr", "4c", 0, 0.5, 0], ["Zr", "4e", 0, 0, 0.1803], ["Si", "4e", 0, 0, 0.3617]], "relaxed_in": "r²SCAN", "starting_structure": "a calculated one from the Alexandria database"}, "ground_state": {"method": "r²SCAN", "program": "our DFT code", "energy_above_hull_meV_per_atom": 99, "magnetic_order": "none"}, "notes_on_the_results": {"notes": ["Within 1.5 eV of the Fermi level the density of states, per eV and atom and averaged over about 0.1 eV, is highest (1.09) at −0.70 eV. It stays above half of that from −1.13 to −0.03 eV. Within 1.5 eV of the Fermi level it is lowest (0.36) at +0.80 eV.", "The remaining notes are on the crystal's structure and ground state.", "The crystal lies 99 meV per atom above another structure of this formula, a measured one (COD 2310931) in space group I4/mcm."]}, "run_times": {"this_property": ["Our DFT code, r²SCAN single point with density of states (6 atoms, 9×9×9 k-mesh, 17×17×17 k-mesh for the density of states): 12 s on 16 vCPUs (AMD EPYC)."]}}